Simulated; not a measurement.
{"formula": "SiC", "crystal": "4H-SiC", "space_group": "P6_3mc", "property": "how much a point defect lowers the lattice thermal conductivity", "of": {"defect": "Ge on C's site", "site": "2b (0.3333, 0.6667, 0.4381)", "charge": 0, "unpaired_electrons": 0, "guest's_distance_from_that_site_in_r²SCAN_Å": 0.0, "masses_amu": {"Ge": 72.6, "C": 12.0}, "1e20_per_cm3_as_percent_of_the_atoms": 0.1}, "series": ["Defects on C's site in 4H-SiC, at a charge of 0, as scatterers of heat", "Ge on C's site in 4H-SiC, at each charge, as a scatterer of heat", "Ge on C's site in different crystals, at a charge of 0, as a scatterer of heat"], "method": {"programs": "VASP 6.6.1 for the forces, phono3py 4.13 for three-phonon scattering and the Boltzmann equation, FourPhonon 1.3 for four-phonon scattering, and our own scripts for the sum over the three lowest branches, isotope scattering (by Tamura's formula), relaxations, force constants and T-matrix", "steps": ["The defect's spin and starting structure were taken from a separate search of ours in VASP, among several structures. By that search's energies in r²SCAN, set against HSE06's band edges, this is its stable charge for Fermi levels from 0.65 to 3.14 eV above the valence-band top, in a gap of 3.14 eV.", "It was relaxed in r²SCAN in supercells of 72 and 256 sites, and from r²SCAN's structure in HSE06 and in PBEsol in 72, each at that method's own lattice constants. Since one k-point can distort a defect in the small supercell, r²SCAN relaxed it there with 3 symmetric ones, and the force that one alone then leaves was taken out of the other two methods' relaxations. Its distances and stretching constants are given for the large supercell in r²SCAN, and for the small one in the other two.", "In each of those, force constants were calculated for the guest and its first neighbours, and for any far-moved or spin-bearing atoms and their neighbours, by moves of ±0.02 Å, with symmetry used for equivalent atoms. In r²SCAN's small supercell that was done for the nearest 17 atoms, out to about the second neighbours, and every method takes the outer ones' part from there. HSE06 and PBEsol take the change from the small supercell to the large one from r²SCAN. Further out, to about 8 Å, the change in the force constants comes from the defect's strain and the pure crystal's third-order constants.", "Each phonon's rate of scattering is the T-matrix's, which holds to all orders for one defect in an endless crystal (after Mingo and others, 2010). It's averaged over the defect's orientations, multiplied by the concentration, and added to the phonon's other rates. A rate that is given for a frequency is a weighted mean over the phonons within about 12% of it, each scaled to it as the fourth power (or within about 20% and as the square, for the pure crystal's). So near a sharp resonance it can be far from the rate at that very frequency. Mass and bonds interfere, so their separate parts don't add up to the whole. A resonance here is a frequency at which one scattering channel's phase shift rises through an odd multiple of π/2, where that channel scatters as strongly as it can. It may be sharp or very broad, and is counted only if the shift goes on by at least 0.1π before it falls back. The shifts are found with the crystal's spectrum smoothed over about 0.2% of its highest frequency, so a resonance that needs a sharper feature of that spectrum, such as a flat band's edge, isn't counted. In 200 tests on coarser grids of frequencies and wavevectors, 96% gave the same result within 3%. In the others the lowest resonance moved by up to 60%, or was found on only one grid.", "The pure crystal was relaxed in each method, at 0 K and with no thermal expansion. HSE06's was relaxed in r²SCAN with the hybrid's change in the forces and stress added, as found in a supercell of 72 atoms.", "Its harmonic force constants come from moving each atom by ±0.02 Å, in r²SCAN in a supercell of 256 atoms. HSE06's and PBEsol's are those, plus the method's own difference from r²SCAN in 72 atoms. Each supercell has one k-point, away from Γ, and a cutoff of 420 eV. The dipoles' long-range part has VASP's Born charges in PBEsol, and the electronic permittivity in r²SCAN from our DFT code. It's multiplied by 1.02 in HSE06 and 0.92 in PBEsol, as fitted to their distant force constants.", "Its third- and fourth-order constants were fitted to the forces in small, randomly shaken supercells, in r²SCAN and in PBEsol. HSE06 has no fit of its own. It takes r²SCAN's, with the third order multiplied by 1.03, the ratio of the two methods' cubic forces in one shaken supercell.", "The conductivity is the lattice's alone, with three-phonon, four-phonon and natural isotope scattering, and is a mean over directions unless one is named. Relaxation times were summed over a mesh of 3,703 wavevectors, except in the three lowest branches, which our own script summed over 6,000 distinct ones that crowd towards Γ. There the three- and four-phonon rates are interpolated, with the three-phonon ones near Γ calculated on meshes two and four times as fine. For longer waves than were calculated, both are taken to fall as the square of the frequency. What the full solution of the Boltzmann equation adds to the relaxation times' result was taken from a mesh of 1,125 wavevectors, and the tunnelling between branches was added."], "known_error": "This method missed our pass mark against measurements at 300 K. For 11 impurities that give few free carriers, r²SCAN's added thermal resistivity is typically off by a factor of 1.6, either way, where the mark was 1.5. The worst three are off by 2.5 to 3, and the conductivity itself typically by 22%. Of 21 pairs of their samples that differ clearly, 15 are in the right order. A twelfth impurity gave no result. The change in the force constants is cut off beyond the nearest atoms, in every method alike. Against r²SCAN's own forces for a frozen sound wave, on ten dopants, that put the bonds' part of the scattering off by about 10% in the middle of the acoustic band, and by a typical factor of 1.5 (2.7 at worst) at the lowest frequencies tested, either way. Against published calculations of 12 defects, r²SCAN's added resistivity is within 40% for nine. For three shallow dopants it's about two to four times smaller than theirs, which we haven't explained."}, "results": {"r²SCAN": {"mean_conductivity_at_300_K_W_per_m_K": {"pure": 412, "1e17 per cm³": 410, "1e18 per cm³": 393, "1e19 per cm³": 315, "1e20 per cm³": 172, "1e21 per cm³": 62.4}, "defects_per_cm3_that_lower_it_by": {"a tenth": 2.6e+18, "half": 5.8e+19}, "with_1e20_defects_per_cm3": {"fall_at_300_K_percent": 58, "added_thermal_resistivity_at_300_K_m_K_per_kW": 3.4, "conductivity_at_300_K_with_part_of_the_scattering_W_per_m_K": {"the change of mass alone": 189, "the change of the bonds alone": 292}, "other_conductivities_W_per_m_K": {"across c, at 300 K": {"pure": 438, "with_defects": 175}, "along c, at 300 K": {"pure": 360, "with_defects": 164}, "at 200 K": {"pure": 898, "with_defects": 280}, "at 400 K": {"pure": 260, "with_defects": 127}, "at 600 K": {"pure": 150, "with_defects": 87.4}, "with boundaries that limit free paths to 20 nm, at 300 K": {"pure": 32.1, "with_defects": 24.6}, "with boundaries that limit free paths to 100 nm, at 300 K": {"pure": 93.8, "with_defects": 51.2}, "with boundaries that limit free paths to 1000 nm, at 300 K": {"pure": 233, "with_defects": 87.8}}, "below_which_half_of_the_heat_is_carried_by_relaxation_times_at_300_K": {"frequency_THz": {"pure": 5.1}, "free_path_nm": {"pure": 700}}, "mean_scattering_rates_of_phonons_at_300_K_per_ns": {"2 THz": {"by_the_defects": 0.52, "by_their_mass_alone": 0.38, "by_their_bonds_alone": 0.068, "in_the_pure_crystal": 1.9}, "3 THz": {"by_the_defects": 4.0, "by_their_mass_alone": 2.4, "by_their_bonds_alone": 0.35, "in_the_pure_crystal": 6.6}, "4 THz": {"by_the_defects": 28, "by_their_mass_alone": 11, "by_their_bonds_alone": 1.2, "in_the_pure_crystal": 6.6}, "6 THz": {"by_the_defects": 270, "by_their_mass_alone": 180, "by_their_bonds_alone": 8.9, "in_the_pure_crystal": 22}, "8 THz": {"by_the_defects": 100, "by_their_mass_alone": 120, "by_their_bonds_alone": 99, "in_the_pure_crystal": 30}, "12 THz": {"by_the_defects": 93, "by_their_mass_alone": 62, "by_their_bonds_alone": 72, "in_the_pure_crystal": 100}}}, "lowest_resonance": {"frequency_THz": 5.4}, "the_guest's_neighbours": [{"to": "3 Si", "distance_Å": 2.16, "stretching_constant_eV_per_Å2": 17.7}, {"to": "1 Si", "distance_Å": 2.18, "stretching_constant_eV_per_Å2": 16.4}], "C's_neighbours_in_the_pure_crystal": [{"to": "3 Si", "distance_Å": 1.88, "stretching_constant_eV_per_Å2": 10.3}, {"to": "1 Si", "distance_Å": 1.89, "stretching_constant_eV_per_Å2": 9.6}], "principal_stiffnesses_against_moving_that_atom_alone_eV_per_Å2": {"Ge": [27.2, 28.1, 28.1], "C in the pure crystal": [25.0, 25.5, 25.5]}}, "HSE06": {"mean_conductivity_at_300_K_W_per_m_K": {"pure": 454, "1e17 per cm³": 451, "1e18 per cm³": 427, "1e19 per cm³": 335, "1e20 per cm³": 179, "1e21 per cm³": 64.0}, "defects_per_cm3_that_lower_it_by": {"a tenth": 2e+18, "half": 5e+19}, "with_1e20_defects_per_cm3": {"fall_at_300_K_percent": 61, "added_thermal_resistivity_at_300_K_m_K_per_kW": 3.4, "conductivity_at_300_K_with_part_of_the_scattering_W_per_m_K": {"the change of mass alone": 200, "the change of the bonds alone": 309}, "other_conductivities_W_per_m_K": {"across c, at 300 K": {"pure": 482, "with_defects": 182}, "along c, at 300 K": {"pure": 396, "with_defects": 171}, "at 200 K": {"pure": 973, "with_defects": 286}, "at 400 K": {"pure": 287, "with_defects": 133}, "at 600 K": {"pure": 165, "with_defects": 92.3}, "with boundaries that limit free paths to 20 nm, at 300 K": {"pure": 33.0, "with_defects": 25.2}, "with boundaries that limit free paths to 100 nm, at 300 K": {"pure": 98.2, "with_defects": 52.7}, "with boundaries that limit free paths to 1000 nm, at 300 K": {"pure": 251, "with_defects": 90.3}}, "below_which_half_of_the_heat_is_carried_by_relaxation_times_at_300_K": {"frequency_THz": {"pure": 5.1}, "free_path_nm": {"pure": 820}}, "mean_scattering_rates_of_phonons_at_300_K_per_ns": {"2 THz": {"by_the_defects": 0.54, "by_their_mass_alone": 0.38, "by_their_bonds_alone": 0.077, "in_the_pure_crystal": 1.8}, "3 THz": {"by_the_defects": 4.2, "by_their_mass_alone": 2.4, "by_their_bonds_alone": 0.4, "in_the_pure_crystal": 6.0}, "4 THz": {"by_the_defects": 32, "by_their_mass_alone": 11, "by_their_bonds_alone": 1.4, "in_the_pure_crystal": 5.9}, "6 THz": {"by_the_defects": 240, "by_their_mass_alone": 180, "by_their_bonds_alone": 10, "in_the_pure_crystal": 20}, "8 THz": {"by_the_defects": 100, "by_their_mass_alone": 110, "by_their_bonds_alone": 120, "in_the_pure_crystal": 30}, "12 THz": {"by_the_defects": 95, "by_their_mass_alone": 61, "by_their_bonds_alone": 74, "in_the_pure_crystal": 91}}}, "lowest_resonance": {"frequency_THz": 5.3}, "the_guest's_neighbours": [{"to": "3 Si", "distance_Å": 2.15, "stretching_constant_eV_per_Å2": 18.8}, {"to": "1 Si", "distance_Å": 2.17, "stretching_constant_eV_per_Å2": 17.0}], "C's_neighbours_in_the_pure_crystal": [{"to": "3 Si", "distance_Å": 1.88, "stretching_constant_eV_per_Å2": 10.8}, {"to": "1 Si", "distance_Å": 1.89, "stretching_constant_eV_per_Å2": 10.1}], "principal_stiffnesses_against_moving_that_atom_alone_eV_per_Å2": {"Ge": [27.4, 28.2, 28.2], "C in the pure crystal": [25.8, 26.3, 26.3]}}, "PBEsol": {"mean_conductivity_at_300_K_W_per_m_K": {"pure": 415, "1e17 per cm³": 411, "1e18 per cm³": 387, "1e19 per cm³": 301, "1e20 per cm³": 162, "1e21 per cm³": 58.8}, "defects_per_cm3_that_lower_it_by": {"a tenth": 1.7e+18, "half": 4.8e+19}, "with_1e20_defects_per_cm3": {"fall_at_300_K_percent": 61, "added_thermal_resistivity_at_300_K_m_K_per_kW": 3.8, "conductivity_at_300_K_with_part_of_the_scattering_W_per_m_K": {"the change of mass alone": 184, "the change of the bonds alone": 279}, "other_conductivities_W_per_m_K": {"across c, at 300 K": {"pure": 440, "with_defects": 165}, "along c, at 300 K": {"pure": 363, "with_defects": 155}, "at 200 K": {"pure": 888, "with_defects": 259}, "at 400 K": {"pure": 262, "with_defects": 121}, "at 600 K": {"pure": 151, "with_defects": 83.3}, "with boundaries that limit free paths to 20 nm, at 300 K": {"pure": 31.6, "with_defects": 24.1}, "with boundaries that limit free paths to 100 nm, at 300 K": {"pure": 92.0, "with_defects": 49.9}, "with boundaries that limit free paths to 1000 nm, at 300 K": {"pure": 230, "with_defects": 84.2}}, "below_which_half_of_the_heat_is_carried_by_relaxation_times_at_300_K": {"frequency_THz": {"pure": 4.9}, "free_path_nm": {"pure": 850}}, "mean_scattering_rates_of_phonons_at_300_K_per_ns": {"2 THz": {"by_the_defects": 0.66, "by_their_mass_alone": 0.45, "by_their_bonds_alone": 0.098, "in_the_pure_crystal": 2.2}, "3 THz": {"by_the_defects": 5.7, "by_their_mass_alone": 2.9, "by_their_bonds_alone": 0.52, "in_the_pure_crystal": 6.0}, "4 THz": {"by_the_defects": 60, "by_their_mass_alone": 14, "by_their_bonds_alone": 1.8, "in_the_pure_crystal": 5.8}, "6 THz": {"by_the_defects": 130, "by_their_mass_alone": 220, "by_their_bonds_alone": 16, "in_the_pure_crystal": 23}, "8 THz": {"by_the_defects": 110, "by_their_mass_alone": 88, "by_their_bonds_alone": 140, "in_the_pure_crystal": 35}, "12 THz": {"by_the_defects": 93, "by_their_mass_alone": 65, "by_their_bonds_alone": 69, "in_the_pure_crystal": 100}}}, "lowest_resonance": {"frequency_THz": 4.9}, "the_guest's_neighbours": [{"to": "3 Si", "distance_Å": 2.16, "stretching_constant_eV_per_Å2": 17.5}, {"to": "1 Si", "distance_Å": 2.19, "stretching_constant_eV_per_Å2": 15.7}], "C's_neighbours_in_the_pure_crystal": [{"to": "3 Si", "distance_Å": 1.88, "stretching_constant_eV_per_Å2": 10.4}, {"to": "1 Si", "distance_Å": 1.9, "stretching_constant_eV_per_Å2": 9.7}], "principal_stiffnesses_against_moving_that_atom_alone_eV_per_Å2": {"Ge": [25.0, 25.8, 25.8], "C in the pure crystal": [23.9, 24.5, 24.5]}}}, "agreement": "At 300 K, 1e20 of these defects per cm³ lower the mean conductivity by 58% in r²SCAN, 61% in HSE06 and 61% in PBEsol. So the methods agree closely on the added resistivity, whose largest value is 1.11 times the smallest. Beside that of the C that it replaces, the guest's mean stiffness is 10% higher in r²SCAN, 7% higher in HSE06 and 5% higher in PBEsol. In every method the change of mass alone scatters more than that of the bonds. The lowest resonance is at 5.4 THz in r²SCAN, 5.3 THz in HSE06 and 4.9 THz in PBEsol.", "structure": {"host": {"cell_in_Å": {"r²SCAN": {"a": 3.076, "c": 10.071}, "HSE06": {"a": 3.069, "c": 10.048}, "PBEsol": {"a": 3.079, "c": 10.08}}, "sites_in_r²SCAN": [["Si", "2a", 0.0, 0.0, 0.0], ["Si", "2b", 0.3333, 0.6667, 0.25], ["C", "2a", 0.0, 0.0, 0.1874], ["C", "2b", 0.3333, 0.6667, 0.4381]], "starting_structure": "a calculated one from the Alexandria database"}, "the_guest's_place_in_r²SCAN_as_fractions_of_the_cell": [0.334, 0.667, 0.438], "nearby_atoms_in_r²SCAN_in_Å_from_the_guest_with_x_along_a_and_y_in_the_plane_of_a_and_b": [["Ge", 0.0, 0.0, 0.0], ["Si", 0.0, -2.04, 0.73], ["Si", -1.76, 1.02, 0.73], ["Si", 1.76, 1.02, 0.73], ["Si", 0.0, 0.0, -2.18], ["C", -1.58, 2.72, 0.0], ["C", 1.57, -2.73, 0.0], ["C", 3.15, 0.01, 0.0], ["C", 1.58, 2.73, 0.0], ["C", -3.15, 0.01, 0.0], ["C", -1.57, -2.73, 0.0], ["C", 0.0, -1.82, 2.59], ["C", -1.58, 0.91, 2.59], ["C", 1.58, 0.91, 2.59], ["C", 0.0, -1.82, -2.6], ["C", -1.58, 0.91, -2.6], ["C", 1.57, 0.91, -2.6]]}, "notes": {"on all the methods": ["These values are for this defect alone, spread at random, with no clusters or precipitates. The higher concentrations may be far more than the crystal can dissolve.", "Spin–orbit coupling is left out.", "In r²SCAN, the added resistivity at 1e20 per cm³ changes by 3.1% without the finest mesh of wavevectors, by relaxation times, and by 2.2% if the second neighbours' own force constants come from the strain alone.", "The pure crystal's own force constants and scattering rates were calculated once beforehand, in 392 core-hours, which the runs below leave out."]}, "run_times": ["r²SCAN relaxation in VASP, 2 runs (72 to 256 atoms): 254 to 999 s each on 32 vCPUs (AMD EPYC, Intel Xeon).", "r²SCAN relaxation in VASP (72 atoms): 56 s on 16 vCPUs (AMD EPYC).", "r²SCAN force constants in VASP (72 atoms): 951 s on 16 vCPUs (Intel Xeon).", "the change in the force constants, and the supercell's stability, 4 runs: 2 to 3 s each on 4 vCPUs (AMD EPYC, Intel Xeon).", "r²SCAN force constants in VASP, 3 runs (256 atoms): 1,393 to 1,931 s each on 32 vCPUs (AMD EPYC, Intel Xeon).", "the T-matrix, and the Boltzmann equation in phono3py, 3 runs: 257 to 313 s each on 16 vCPUs (AMD EPYC, Intel Xeon).", "the scattering's phase shifts, for any resonances, 3 runs: 79 to 90 s each on 16 vCPUs (AMD EPYC, Intel Xeon).", "HSE06 relaxation in VASP (72 atoms): 197 s on 16 vCPUs (AMD EPYC).", "HSE06 force constants in VASP (72 atoms): 1,517 s on 16 vCPUs (AMD EPYC).", "PBEsol relaxation in VASP (72 atoms): 196 s on 16 vCPUs (AMD EPYC).", "PBEsol force constants in VASP (72 atoms): 250 s on 16 vCPUs (AMD EPYC)."]}